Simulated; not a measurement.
{"formula": "Na2CeMgTe4", "space_group": "P2/m", "property": "refractive index and optical absorption", "method": {"name": "r²SCAN+rVV10 by independent particles, moved to HSE06's gap, without excitons, local fields, phonons or spin–orbit coupling", "program": "dft", "known_error": "In our tests on 54 crystals with direct gaps over 1.2 eV, it missed the refractive index measured below the gap by 3% on average, while Abbe numbers were about a quarter too high, and absorption near the edge was often only half the measured."}, "notes": ["If p, d or f levels of Te form a band edge, spin–orbit coupling mixes them, which can brighten a weak or forbidden transition, though not one that parity forbids. r²SCAN+rVV10 misplaces the f levels of Ce, so the transitions from or to them are unreliable.", "The onsets share the error of HSE06's gap. In our three tests on gaps that end in an empty f level, HSE06 without spin–orbit coupling lay 0 to 1.1 eV above the measured optical gap.", "Coordinates of k are in the reciprocal axes of the conventional cell.", "The remaining notes are on the crystal's structure and ground state.", "r²SCAN leaves the 4f electron of trivalent Ce at the Fermi level, which can make an insulator a metal. A partly filled 4f shell has several states in r²SCAN, and a calculation can end in one that is up to 0.1 eV per atom above the lowest.", "Without spin–orbit coupling, a narrow gap in r²SCAN+rVV10 of a compound of Sb, Te, Hg or Tl can be too wide as well as too narrow.", "With spin–orbit coupling a gap in r²SCAN+rVV10 is usually too narrow, so it needn't be nearer the real one than the gap without."], "caution": "Some of these results are doubtful; see the notes after them.", "values": {"refractive_index_at_long_wavelengths": 2.84, "electronic_permittivity": 8.06, "refractive_index_at_589_nm": 2.91, "refractive_index_at_589_nm_by_polarisation": {"along b": 2.93, "nearly perpendicular to the bc plane": 2.89, "at 7° from c": 2.97}, "birefringence_at_long_wavelengths": 0.33, "birefringence_at_589_nm": 0.071, "abbe_number": null, "onset_of_direct_absorption_at_1_per_μm_eV": 1.44, "onset_above_band_gap_eV": 0.16, "onset_of_direct_absorption_at_10_per_μm_eV": 1.77, "direct_absorption_at_589_nm_per_μm": 29, "efficiency_of_an_ideal_solar_cell_0.5_μm_thick_by_direct_absorption_percent": 28.8}, "structure": {"cell": {"a": 7.489, "b": 4.407, "c": 7.817, "beta": 109.04}, "sites": [["Na", "1a", 0, 0, 0], ["Na", "1e", 0.5, 0.5, 0], ["Ce", "1f", 0, 0.5, 0.5], ["Mg", "1g", 0.5, 0, 0.5], ["Te", "2m", 0.2495, 0, 0.7367], ["Te", "2n", 0.2648, 0.5, 0.2751]], "relaxed_in": "r²SCAN+rVV10", "starting_structure": "a calculated one from the Alexandria database"}, "ground_state": {"method": "r²SCAN+rVV10", "program": "dft", "energy_above_hull_meV_per_atom": 48, "magnetic_order": "none"}, "notes_on_the_results": {"notes": ["Every transition is moved up by 0.65 eV, which makes the least direct gap 1.31 eV, as in HSE06. The band gap in HSE06 is 1.27 eV, and without phonons nothing is absorbed between the two.", "The transition across r²SCAN+rVV10's least direct gap, at a point near k = (0, 0.04, 0), is forbidden or nearly so: its Kane energy 2|p|²/m is under 0.01 eV. The first transition at that point whose mean Kane energy is 1 eV or more lies 2.20 eV higher.", "The polarisations' onsets lie close together: their spread, from where one reaches 1 per μm to where all do, is 0.05 eV.", "Up to 8 eV, the mean ε₂, smoothed by 0.1 eV, has peaks of 7.9 at 2.0 eV, 6.5 at 3.9 eV and 11 at 6.2 eV.", "Light of 589 nm lies above the direct gap, so the index there is the real part of a complex one, which we haven't tested and which can change fast with the wavelength. The mean index doesn't rise from 656 nm to 486, where it is 3.56 and 2.62, so it has no Abbe number.", "Sunlight (AM1.5G) offers 36.6 mA/cm² above the band gap of 1.27 eV, of which a film 500 nm thick on a mirror, with no reflection at its front, absorbs 32.1. With only the radiative loss of a perfect absorber with that gap, a film's efficiency would be 28.8%.", "Spin–orbit coupling, which is left out, narrows the least direct gap by 0.16 eV, and may move the onsets by as much.", "The remaining notes are on the crystal's structure and ground state.", "Its Ce comes out tetravalent, with no moment, which is doubtful in a compound without N, O, F or Cl: in our tests Ce was trivalent in all 30 such compounds that had a gap and a measured structure, though most of their formulas ask for that. So the real crystal, if it exists, may have moments on Ce, and then a narrower gap or none, whatever the method's usual error."]}, "run_times": {"this_property": ["HSE06 single point with band energies (8 atoms, 54 k-points, bands at 9 k-points): 2.5 min on 16 vCPUs (Intel Xeon).", "r²SCAN+rVV10 single point with independent-particle optics (8 atoms, 140 k-points, 70-point k-mesh for the optics, 108 bands, k·p interpolation between the k-points): 2.2 min on 4 vCPUs (Intel Xeon).", "r²SCAN+rVV10 single point with independent-particle optics (8 atoms, 140 k-points, 1 k-point for the optics, 26 empty bands): 73 s on 4 vCPUs (Intel Xeon).", "Together these used 55 vCPU-minutes."]}}